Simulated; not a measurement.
{"formula": "NbNiRuGa", "space_group": "I-4m2", "property": "electric field gradients and quadrupole couplings", "method": {"name": "r²SCAN", "program": "our DFT code", "known_error": "In our tests on 74 crystals, 83 quadrupole couplings of various elements lay typically 10% from the measured ones, and within 25% four times in five, though small ones can be far off."}, "notes": ["The gradients are for atoms at rest. Vzz is the tensor's principal value of largest size. A coupling is the size of eQVzz/h, for the isotope's tabulated quadrupole moment Q (Stone, IAEA, INDC(NDS)-0833, 2021).", "The gradient at Ni is less sure than the known error says. In our repeats of gradients over 0.3 × 10²¹ V/m² that passed our other checks, our DFT code's and VASP's sizes differed by over a quarter at 17 of 48 sites of Ni and 12 of 44 of Ir, against 4% of all others."], "caution": "Some of these results are doubtful; see the notes after them.", "structure": {"cell": {"a": 3.938, "c": 7.185}, "sites": [["Nb", "2a", 0, 0, 0], ["Ni", "2c", 0, 0.5, 0.25], ["Ru", "2d", 0, 0.5, 0.75], ["Ga", "2b", 0, 0, 0.5]], "relaxed_in": "r²SCAN", "starting_structure": "a calculated one from the Alexandria database"}, "values": {"sites": {"Nb": {"Vzz_1e21_V_per_m2": -0.54, "asymmetry": 0.0, "isotope": "93Nb", "quadrupole_coupling_size_MHz": 4.19, "highest_NQR_line_MHz": 0.698}, "Ni": {"Vzz_1e21_V_per_m2": -4.35, "asymmetry": 0.0, "isotope": "61Ni", "quadrupole_coupling_size_MHz": 17.1, "highest_NQR_line_MHz": 8.53}, "Ru": {"Vzz_1e21_V_per_m2": -3.49, "asymmetry": 0.0, "isotope": "101Ru", "quadrupole_coupling_size_MHz": 38.8, "highest_NQR_line_MHz": 11.6}, "Ga": {"Vzz_1e21_V_per_m2": 3.34, "asymmetry": 0.0, "Vzz_axis": "along c", "isotope": "69Ga", "quadrupole_coupling_size_MHz": 13.8, "highest_NQR_line_MHz": 6.9}}}, "ground_state": {"method": "r²SCAN", "program": "our DFT code", "energy_above_hull_meV_per_atom": 97, "magnetic_order": "none"}, "notes_on_the_results": {"notes": ["By Löwdin's projections, Ga's p orbital along the axis of Vzz holds 0.84 electrons, and the two across it 0.87 each on average. These counts move charge from anions to cations, so they compare only between sites with like neighbours, and to about 0.03 electron. In our tests an imbalance of under 0.2 electron followed the gradient poorly.", "At Nb, Ni and Ru, a coarser mesh of k-points may change the gradient by up to a quarter, or by 0.04 × 10²¹ V/m² where it is small."]}, "run_times": {"this_property": ["Our DFT code, r²SCAN single point with electric field gradients (4 atoms, 18,000 k-points): 32 s on 16 vCPUs (AMD EPYC).", "Our DFT code, r²SCAN single point with electric field gradients (4 atoms, 7,776 k-points): 47 s on 4 vCPUs (AMD EPYC).", "Our DFT code, r²SCAN single point (4 atoms, 3,888 k-points): 37 s on 4 vCPUs (AMD EPYC).", "Together these used 14 vCPU-minutes."]}}